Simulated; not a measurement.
{"material": "amorphous Zn₄₉In₃₈Ge₁₃ oxide", "family": "amorphous oxide semiconductors", "design": {"base": "Zn", "second": "In", "second_percent": 38, "third": "Ge", "third_percent": 13, "fourth": null, "fourth_percent": 0}, "nominal_atomic_percent": {"Ge": 5.6, "In": 16.38, "O": 56.9, "Zn": 21.12}, "method": "The learned potential PET-MAD-S 1.6 cooled 6 melts of about 98 atoms (starting temperature 2800 to 3200 K) at 62 to 71 K/ps, with its pressure corrected to DFT's, to 45% of their starting temperature, and then to 300 K in a few ps. r²SCAN+rVV10 then relaxed each glass's atoms and volume at 0 K. Springs kept the hot anions from pairing. So fast a quench leaves more disorder than a real glass has, and the composition may really crystallise or unmix. VASP then calculated the cells in r²SCAN+rVV10 at one k-point, without spin. A cell counts as relaxed if no force is over 0.15 eV/Å. A learned potential proposes how the ions follow a strain or a field, and directions in which it slides are pinned. That can leave one cell's modulus a fifth too high. The moduli are Voigt's averages, an upper bound. Neighbours are counted within 1.32 times the cation's usual distance to its three nearest anions, and their means are over the cations. The mean bond length averages each kind of bond's median. The formation energy is from the elements' crystals and molecules, whose runs had their own cutoff and k-meshes, with no correction. The electrons' responses are plain r²SCAN's. ε∞ is from our DFT code, by perturbation theory on a 3×3×3 mesh, with the cells as VASP had relaxed them. The ions' part of κ is VASP's, with Born charges from a finite field at one k-point. The spectrum is VASP's, of independent electrons on a 3×3×3 mesh, with the empty bands raised by HSE06's shift. Tauc's line is fitted where α is 30,000 to 200,000 per cm, and no gap is given where it ends well below the cells' lowest transitions. The index is at 633 nm, from our DFT code's ε∞, with that spectrum's dispersion.", "check_against_measurements": {"summary": "Against measurements on dense films and bulk glasses of oxides and oxynitrides, this method's mean error, and its root-mean-square error in a change, were: density 1% low and 5% (45 cases); Young's modulus 18% low and 21% (29 cases); index 1% high and 3% (34 cases); dielectric constant κ 3% low and 37% (76 cases); Tauc gap 13% low and 23% (31 cases, and 1 with no value). Over amorphous materials of all sorts, they were 1% high and 2% for 50 bond lengths, and 1% high and 13% for 53 coordination numbers. No formation energy or thermal conductivity was compared. Those cases had ε∞ from VASP's finite field at one k-point, so the index and κ with our DFT code's ε∞ haven't been compared with measurements.", "properties": {"density": {"bar": "met", "least_change_taken_as_resolved": "12%"}, "Young's modulus": {"bar": "missed, with an error in a change of 21% (23% among films), against a bar of 11% and 64% for predicting no change", "least_change_taken_as_resolved": "26%"}, "refractive index": {"bar": "missed, with an error in a change of 4.1% among films, against a bar of 3.5% and 19% for predicting no change", "least_change_taken_as_resolved": "7%"}, "dielectric constant κ": {"bar": "missed, with an error in a change of 37% (45% among films), against a bar of 15% and 90% for predicting no change", "least_change_taken_as_resolved": "57%"}, "mean bond length": {"bar": "missed, with an error in a change of 2.7% among films, against a bar of 2% and 22% for predicting no change", "least_change_taken_as_resolved": "4%"}, "mean coordination number": {"bar": "missed, with an error in a change of 13% (15% among films), against a bar of 10% and 69% for predicting no change", "least_change_taken_as_resolved": "17%"}}}, "density_g_per_cm3": {"mean": 5.967, "standard_error": 0.016, "cells": 6}, "youngs_modulus_gpa": {"mean": 95.692, "standard_error": 2.61, "cells": 5}, "refractive_index": {"mean": 2.116, "standard_error": 0.003, "cells": 4}, "static_dielectric_constant": {"mean": 14.431, "standard_error": 0.727, "cells": 4}, "mean_coordination": {"mean": 4.756, "standard_error": 0.023, "cells": 6}, "mean_bond_length_angstrom": {"mean": 2.049, "standard_error": 0.002, "cells": 6}, "formation_energy_ev_per_atom": {"mean": -1.675, "standard_error": 0.006, "cells": 6}, "reuss_lower_bound_on_youngs_modulus_gpa": 89.809, "neighbours": {"Ge": {"O": {"number": 4.091, "median_distance_angstrom": 1.77}}, "In": {"O": {"number": 5.615, "median_distance_angstrom": 2.166}}, "O": {"Ge": {"number": 0.403, "median_distance_angstrom": 1.77}, "In": {"number": 1.609, "median_distance_angstrom": 2.166}, "Zn": {"number": 1.594, "median_distance_angstrom": 2.001}}, "Zn": {"O": {"number": 4.272, "median_distance_angstrom": 2.001}}}, "notes_on_the_results": {"remarks": ["Cell 3 gave no elastic constants. They came out unstable, which this method's noise can cause.", "HSE06's highest filled and lowest empty levels at Γ, which may be a defect's, lie 2.22, 2.19, 2.20, 2.15 eV apart in the cells. It puts the six levels on each side of the gap 1.20 eV further apart, on average, than r²SCAN does.", "No Tauc gap is given, since the fitted line ends below the cells' lowest transitions.", "The cells' own indices are 2.110, 2.112, 2.123, 2.120, and those cells' mean density is 5.978 g/cm³."]}, "run_times": ["r²SCAN response to a field in our DFT code, 4 runs (95 to 100 atoms): 24 to 36 s each on one H100."]}